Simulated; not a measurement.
{"formula": "AgSnF5", "space_group": "C2/c", "property": "Bader charges", "method": {"name": "r²SCAN, with Bader's analysis of the density", "program": "our DFT code", "known_error": "In our tests on over 100 crystals, our DFT code's and VASP's mean charges of an element differed by 0.01 e in the median, and by about 0.3 e at most, in perchlorates, where our DFT code's match a calculation with all the electrons."}, "notes": ["A Bader charge is not an oxidation state: in a salt it's usually smaller, and in an alloy it also counts how the atoms share the space.", "Our own script averages the atoms' charges, and gives any maximum of the density on a bond between two like atoms of a non-metal or metalloid to those atoms.", "The values leave out spin–orbit coupling.", "The remaining notes are on the crystal's structure and ground state.", "r²SCAN puts Cu's and Ag's filled d levels too high, so such a compound's gap is typically 1 to 2 eV too narrow, and can close."], "structure": {"cell": {"a": 9.198, "b": 6.723, "c": 8.168, "beta": 113.83}, "sites": [["Ag", "4e", 0, 0.4852, 0.25], ["Sn", "4a", 0, 0, 0], ["F", "4e", 0, 0.0305, 0.25], ["F", "8f", 0.0453, 0.2842, 1.003], ["F", "8f", 0.2248, 0.0605, 0.6089]], "relaxed_in": "r²SCAN", "starting_structure": "a calculated one from the Alexandria database"}, "values": {"mean_charges_e": {"Ag": 0.86, "Sn": 2.84, "F": -0.74}, "mean_basin_volumes_Å3": {"Ag": 20.6, "Sn": 9.4, "F": 16.3}}, "ground_state": {"method": "r²SCAN", "program": "our DFT code", "energy_above_hull_meV_per_atom": 2, "magnetic_order": "none"}, "notes_on_the_results": {"notes": ["The basins leave out 3% of the cell, where the density is under 0.001 electrons per bohr³."]}, "run_times": {"this_property": ["Our DFT code, r²SCAN single point with Bader charges (14 atoms, 180 k-points): 34 s on 4 vCPUs (AMD EPYC)."]}}